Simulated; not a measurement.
{"what": "Modifying a surface, as before an etch: N replaced by 3 F, on bare VN(100)", "coverage": "6 exchanges in the cell, which is 9.0 per nm², or 3/4 for each (1×1) cell of the unreconstructed face", "series": "The coverage changes, through 1, 2, 4 and 6 in the cell.", "method": "Plane-wave PAW DFT in our DFT code, with a smooth cutoff centred on 570 eV, a shifted 4×4 mesh, a dipole correction, and Gaussian smearing of 0.2 eV, extrapolated to zero. Slabs and gases were relaxed in r²SCAN+rVV10. RPBE and rev-vdW-DF2 are single points on the r²SCAN+rVV10 structures and lattice, and of those only rev-vdW-DF2 has dispersion. The cell keeps the untreated lattice, so a modified layer can be strained. Energies have no zero-point, thermal or spin–orbit terms, and none is a barrier. Each slab's energy had a search for lower electronic states, spin-polarised ones included. Each gas is the lowest of a few shapes, in each functional's own lowest spin, which needn't be the measured ground state.", "starting_surface": "V₃₂N₃₂, over 67.0 Å². The slab was cut from the bulk crystal, with 4 atomic layers. The lowest 2 are held at the bulk's places.", "search": "Basin hopping with short anneals, on the learned potentials PET-MAD-XS and PET-MAD-S (1.6), which have no spin, tried 16,009 structures, with the added atoms on the surface, in its bonds and beneath it. From the lowest, 400 more were tried on another learned potential. The lowest structures on like materials were also tried here, first on a learned potential. The surface's own atoms could move, but none was added or lost beyond the exchange, which fixes only the net composition. A structure didn't count if a molecule had come off, if two like added atoms had bonded, if one lay among the held atoms, or if it stood over 6 Å above the starting top. DFT calculated 20 of them and relaxed 7, with PET-MAD-S choosing the optimiser's steps. The lowest in this cell needn't be the real surface's form, nor one that it can reach.", "known_errors": "This surface's values haven't been checked against measurements. On elemental metals, r²SCAN+rVV10 overbound 14 measured adatoms by a mean 12% of their bonds (0.41 eV), and RPBE erred by 5%. Against nine measured enthalpies of reactions among main-group gases, the bare electronic energies were off by a mean 2% (0.16 eV) in r²SCAN+rVV10, 8% in RPBE, 5% in rev-vdW-DF2 and 2% in HSE06. Against four of tungsten's fluorides, which also lack spin–orbit coupling, r²SCAN+rVV10 overbound by a mean 7% (0.9 eV). Removal energies haven't been checked against measurements, and aren't etch rates. They can jump by several eV between coverages, with how well the hole heals. Of about 1,600 whose remaining atoms another calculation also reached, a fifth were over 10% lower with the rest in its lowest known form. RPBE's removal energies can be far below the others'. In one test each on Si, TiN and HfO₂, relaxing the slabs in RPBE at its own volume raised them by 1, 5 and 19% (up to 0.65 eV), which closed under a fifth of that difference. A second search, twice as hard and from another seed, ended over 0.05 eV a cell above or below the first in 3 of 78 plain overlayers, and in 33 of 76 rebuilt layers. Those 33 differed by a median 3% of the mean reaction energy (0.04 eV), and four by over 10%. On the same structures and one k-point, VASP differed from our DFT code by a mean 0.7% in both 173 reaction energies (0.01 eV) and 100 removal energies (0.03 eV). Lower structures can still have been missed. A rebuilt layer's shift of levels depends on the structure that its search ended in, which all the methods share. In 76 such layers a second search moved it by a mean 22% (0.24 eV) in r²SCAN+rVV10, and by up to 2 eV, with a change of sign. It moved 78 plain overlayers' shifts by a mean 4%, and seven of those by 0.05 to 0.5 eV. ", "doubts": ["Some of these results are doubtful; see the notes after them."], "lowest_structure_in_r²SCAN+rVV10": "Back bonds broken in the cell, besides those of the atoms that were exchanged: 5. Added atoms that lie beneath a neighbour: 6. Atoms other than H, N, O, S and halogens that lie over 1.2 Å from the starting places that they best match: 4 V (up to 4.6 Å; 3 lifted by over 1.5 Å, and at most 3.5).", "reaction_energies_eV (negative is downhill)": [{"reaction": "N(surface) + 3 HF(g) → 3 F(surface) + NH₃(g)", "mean_from_the_starting_surface": {"r²SCAN+rVV10": -3.07, "RPBE": -1.73, "rev-vdW-DF2": -1.79}, "methods_on_its_sign": "they agree", "mean_from_4_to_6_in_the_cell": {"r²SCAN+rVV10": -2.65, "RPBE": -1.6, "rev-vdW-DF2": -1.42}}, {"reaction": "N(surface) + 3/2 F₂(g) → 3 F(surface) + 1/2 N₂(g)", "mean_from_the_starting_surface": {"r²SCAN+rVV10": -10.51, "RPBE": -9.02, "rev-vdW-DF2": -9.09}, "methods_on_its_sign": "they agree"}], "taking_off_an_atom": {"about": "The energy to take one atom of the surface into the gas, alone or with ligands from within 5 Å. PET-MAD-S ranked up to 12 unlike atoms that have enough within that reach, mostly with only their own and the nearest others, and DFT relaxed what the easiest of those left behind. That had no further search, so each value is an upper bound on its reaction's energy in this cell. A lone atom was taken from a modified site. Bonds and moves are net changes, since a like atom can drop into the hole. Only these products were tried.", "from_this_surface": [{"leaves_as": "VF(g)", "its_unpaired_electrons_in_r²SCAN+rVV10": 4, "energy_eV": {"r²SCAN+rVV10": 5.12, "RPBE": 3.97, "rev-vdW-DF2": 4.61}, "methods_on_the_sign": "they agree", "bonds_cut": {"V–F": 3}, "its_ligands": "It had 1 of its 1 ligand already.", "atoms_tried": 7, "largest_move_of_the_rest_Å": 1.9, "doubts": ["Some of these results are doubtful; see the notes after them."], "notes_on_the_results": {"doubts": ["In r²SCAN+rVV10 the program warned of: unconfirmed state.", "In RPBE the program warned of: unconfirmed state.", "In rev-vdW-DF2 the program warned of: unfinished search."]}}, {"leaves_as": "VF₅(g)", "its_unpaired_electrons_in_r²SCAN+rVV10": 0, "energy_eV": {"r²SCAN+rVV10": 5.03, "RPBE": 2.91, "rev-vdW-DF2": 3.5}, "methods_on_the_sign": "they agree", "bonds_cut": {"V–F": 6}, "net_bonds_gained_by_the_rest": {"V–F": 3, "V–N": 1}, "its_ligands": "It had 5 of its 5 ligands, but by the net change it left 1 of those behind, and took 1 from other atoms.", "atoms_tried": 7, "largest_move_of_the_rest_Å": 1.75, "doubts": ["Some of these results are doubtful; see the notes after them."], "notes_on_the_results": {"doubts": ["In r²SCAN+rVV10 the program warned of: unconfirmed state.", "In RPBE the program warned of: unconfirmed state.", "In rev-vdW-DF2 the program warned of: unconfirmed state."]}}, {"leaves_as": "NF₃(g)", "its_unpaired_electrons_in_r²SCAN+rVV10": 0, "energy_eV": {"r²SCAN+rVV10": 13.99, "RPBE": 11.55, "rev-vdW-DF2": 12.55}, "methods_on_the_sign": "they agree", "bonds_cut": {"V–N": 5, "V–F": 5}, "net_bonds_gained_by_the_rest": {"V–N": 1, "V–F": 2}, "its_ligands": "It had none of its 3 ligands, and took 3 from other atoms.", "atoms_tried": 4, "largest_move_of_the_rest_Å": 2.6, "doubts": ["Some of these results are doubtful; see the notes after them."], "notes_on_the_results": {"doubts": ["In r²SCAN+rVV10 the program warned of: unconfirmed state.", "In RPBE the program warned of: unconfirmed state.", "In rev-vdW-DF2 the program warned of: unconfirmed state, unfinished search."]}}], "from_the_starting_surface": [{"leaves_as": "V(g)", "its_unpaired_electrons_in_r²SCAN+rVV10": 5, "energy_eV": {"r²SCAN+rVV10": 7.63, "RPBE": 6.79, "rev-vdW-DF2": 8.02}, "methods_on_the_sign": "they agree", "bonds_cut": {"V–N": 5}, "atoms_tried": 1, "largest_move_of_the_rest_Å": 0.19, "doubts": ["Some of these results are doubtful; see the notes after them."], "with_the_rest_in_its_lowest_known_form": {"about": "Another calculation reached a lower structure of the remaining atoms, by taking VBr₄ off the surface with added Br (4 in the cell). Getting there from this one may take several hops, which weren't calculated, or only another order of the spins.", "energy_eV": {"r²SCAN+rVV10": 7.47, "RPBE": 6.84, "rev-vdW-DF2": 8.05}, "doubts": ["Some of these results are doubtful; see the notes after them."], "notes_on_the_results": {"doubts": ["It's magnetic in r²SCAN+rVV10 (34.9 μB over all atoms) but hardly or not at all in rev-vdW-DF2, so that may be r²SCAN's known excess of magnetism.", "In r²SCAN+rVV10 the program warned of: unconfirmed state.", "In RPBE the program warned of: unconfirmed state.", "In rev-vdW-DF2 the program warned of: unconfirmed state."]}}, "notes_on_the_results": {"doubts": ["It's magnetic in r²SCAN+rVV10 (34.2 μB over all atoms) but hardly or not at all in rev-vdW-DF2, so that may be r²SCAN's known excess of magnetism.", "In r²SCAN+rVV10 the program warned of: unconfirmed state.", "In RPBE the program warned of: unconfirmed state.", "In rev-vdW-DF2 the program warned of: unconfirmed state."]}}]}, "the_modified_layer": {"about": "All in r²SCAN+rVV10, as means over each group. For the surface's own atoms, two numbers are the values before and after the modification. Bonds are judged by distance. A back bond joins two of the starting surface's atoms, other than H and terminal groups, and counts as broken once it's 25% longer or another atom has gone into it. ICOHP (more negative for a stronger covalent bond, and not a bond energy) and the bond order ICOBI come from our DFT code's own, still provisional projection, and compare only between bonds of the same elements. Bader's charges are left out where their basins are in doubt. Löwdin's depend on the projection, and show only trends.", "added_atoms": [{"atoms": "5 F, bonded to 3 V", "height_over_those_Å": 0.64, "Bader_charge_e": -0.77, "Löwdin_charge_e": -0.53, "F–V": {"length_Å": 2.087, "range_Å": [2.01, 2.2], "ICOHP_eV": -2.17, "ICOBI": 0.24}}, {"atoms": "5 F, bonded to 2 V, with at least one of those over 0.6 Å above it", "height_over_those_Å": 0.26, "Bader_charge_e": -0.74, "Löwdin_charge_e": -0.53, "F–V": {"length_Å": 1.962, "range_Å": [1.9, 2.04], "ICOHP_eV": -3.08, "ICOBI": 0.36}}, {"atoms": "4 F, bonded to 2 V", "height_over_those_Å": 0.5, "Bader_charge_e": -0.72, "Löwdin_charge_e": -0.52, "F–V": {"length_Å": 1.957, "range_Å": [1.87, 2.15], "ICOHP_eV": -3.11, "ICOBI": 0.38}}, {"atoms": "3 F, bonded to 1 V", "height_over_those_Å": 1.36, "Bader_charge_e": -0.6, "Löwdin_charge_e": -0.42, "F–V": {"length_Å": 1.738, "ICOHP_eV": -5.84, "ICOBI": 0.92}}, {"atoms": "1 F, bonded to 3 V, with at least one of those over 0.6 Å above it", "height_over_those_Å": -0.25, "Bader_charge_e": -0.78, "Löwdin_charge_e": -0.57, "F–V": {"length_Å": 2.145, "range_Å": [1.99, 2.23], "ICOHP_eV": -1.95, "ICOBI": 0.21}}], "lowest_and_highest_added_atom_over_the_starting_top_Å": [-0.25, 4.69], "mean_distance_to_the_nearest_like_added_atom_Å": {"F": 2.65}, "the_surface's_atoms": [{"atoms": "6 V, bonded to 1 F of the added atoms", "rise_Å": -0.07, "Bader_charge_e": [1.63, 1.75], "change_of_Löwdin_charge_e": 0.13, "size_of_the_Hirshfeld_moment_μB": [1.18, 1.23], "back_bonds_an_atom": {"before": 6.0, "kept": 5.0, "lost_in_the_exchange": 1.0}, "kept_back_bonds": {"to": "N", "length_Å": [2.067, 2.056], "ICOHP_eV": [-3.07, -3.29], "ICOBI": [0.413, 0.479]}}, {"atoms": "2 V, bonded to 3 F of the added atoms", "rise_Å": 0.13, "Bader_charge_e": [1.71, 1.75], "change_of_Löwdin_charge_e": 0.13, "size_of_the_Hirshfeld_moment_μB": [0.89, 1.23], "back_bonds_an_atom": {"before": 5.0, "kept": 3.0, "lost_in_the_exchange": 2.0}, "kept_back_bonds": {"to": "N", "length_Å": [2.011, 1.978], "ICOHP_eV": [-3.69, -3.91], "ICOBI": [0.607, 0.629]}}, {"atoms": "3 V, bonded to 4 F of the added atoms", "rise_Å": 0.54, "Bader_charge_e": [1.7, 1.8], "change_of_Löwdin_charge_e": 0.27, "size_of_the_Hirshfeld_moment_μB": [0.97, 2.06], "back_bonds_an_atom": {"before": 5.0, "kept": 1.7, "broken": 0.3, "lost_in_the_exchange": 3.0}, "kept_back_bonds": {"to": "N", "length_Å": [2.023, 2.034], "ICOHP_eV": [-3.51, -3.47], "ICOBI": [0.568, 0.54]}}, {"atoms": "1 lifted V, bonded to 4 F of the added atoms", "rise_Å": 3.01, "Bader_charge_e": [1.71, 2.05], "change_of_Löwdin_charge_e": 0.6, "size_of_the_Hirshfeld_moment_μB": [0.93, 1.8], "back_bonds_an_atom": {"before": 5.0, "kept": 0.0, "broken": 1.0, "lost_in_the_exchange": 4.0}}, {"atoms": "1 lifted V, bonded to 5 F of the added atoms", "rise_Å": 3.48, "Bader_charge_e": [1.68, 2.06], "change_of_Löwdin_charge_e": 0.59, "size_of_the_Hirshfeld_moment_μB": [1.23, 1.83], "back_bonds_an_atom": {"before": 5.0, "kept": 0.0, "broken": 2.0, "lost_in_the_exchange": 3.0}}, {"atoms": "1 lifted V, bonded to 6 F of the added atoms", "rise_Å": 3.17, "Bader_charge_e": [1.71, 2.08], "change_of_Löwdin_charge_e": 0.56, "size_of_the_Hirshfeld_moment_μB": [0.84, 1.81], "back_bonds_an_atom": {"before": 5.0, "kept": 0.0, "broken": 1.0, "lost_in_the_exchange": 4.0}}], "broken_back_bonds_in_the_cell": 5, "the_cell's_net_and_summed_absolute_moments_μB": {"before": [5.45, 36.8], "after": [0.47, 43.6]}}, "levels_eV": {"work_function_before_and_after": {"r²SCAN+rVV10": [3.64, 6.18], "RPBE": [3.5, 5.52], "rev-vdW-DF2": [4.04, 5.82]}, "its_change": {"r²SCAN+rVV10": 2.53, "RPBE": 2.02, "rev-vdW-DF2": 1.78}}, "other_structures": {"others_that_r²SCAN+rVV10_relaxed_to_within_0.01_to_0.2_eV_a_cell": 1}, "structure": {"about": "Relaxed in r²SCAN+rVV10, in Cartesian Å, and without its 32 deepest atoms.", "cell": [[8.183, 0.0, 0.0], [0.0, 8.183, 0.0], [0.0, 0.0, 26.0]], "added": ["F 0.09 3.36 13.03", "F 2.86 2.75 12.58", "F 3.73 6.00 12.56", "F 5.61 3.01 12.38", "F 4.37 0.56 11.57", "F 0.02 1.20 11.08", "F 2.16 7.49 10.53", "F 4.01 4.12 10.29", "F 8.06 3.98 10.29", "F 5.51 6.60 10.24", "F 5.89 2.12 10.14", "F 2.49 2.00 10.09", "F 8.12 6.11 8.26", "F 2.01 4.13 8.21", "F 4.03 6.10 8.20", "F 6.14 0.08 8.19", "F 4.20 2.05 8.15", "F 2.12 8.18 8.10"], "others": ["V 7.35 2.82 11.65", "V 4.02 2.46 11.31", "V 3.86 6.95 11.11", "V 1.09 0.83 9.47", "N 0.05 2.00 8.34", "V 6.07 6.20 8.32", "N 6.11 4.19 8.32", "V 8.05 3.92 8.29", "V 4.09 4.05 8.29", "V 6.29 2.20 8.20", "V 0.08 1.96 6.33", "V 6.13 4.14 6.28", "N 6.15 2.05 6.25", "N 0.00 4.08 6.24", "N 6.13 6.13 6.21", "N 4.08 4.09 6.19", "N 0.01 0.01 6.16", "V 0.07 6.21 6.16", "N 2.04 6.14 6.15", "V 2.04 8.18 6.14", "N 4.09 8.18 6.14", "V 2.04 4.10 6.14", "N 2.03 2.03 6.14", "V 6.14 8.16 6.11", "V 3.99 6.22 6.10", "V 4.00 1.95 6.10"]}, "notes_on_the_results": {"doubts": ["In r²SCAN+rVV10 the program warned of: unconfirmed state.", "In RPBE the program warned of: unconfirmed state.", "In rev-vdW-DF2 the program warned of: unfinished search.", "Of the starting surface: It's magnetic in r²SCAN+rVV10 (36.8 μB over all atoms) but hardly or not at all in rev-vdW-DF2, so that may be r²SCAN's known excess of magnetism.", "Of the starting surface: In r²SCAN+rVV10 the program warned of: unconfirmed state.", "Of the starting surface: In RPBE the program warned of: unconfirmed state.", "Of the starting surface: In rev-vdW-DF2 the program warned of: unconfirmed state."]}, "run_times": ["r²SCAN+rVV10 relaxation of the starting surface in our DFT code, with other functionals' single points (64 atoms): 5,488 s on 16 vCPUs (AMD EPYC).", "r²SCAN+rVV10 relaxations of a gas in our DFT code, with other functionals' single points, 8 runs (1 to 6 atoms): 56 to 2,830 s each on 8 vCPUs (AMD EPYC, AMD EPYC 9755).", "relaxations with the treatment undone, on the learned potential PET-MAD-S (1.6): 119 s on 32 vCPUs (Intel Xeon 6975P-C).", "r²SCAN+rVV10 relaxations of the surfaces that products leave behind, in our DFT code, with other functionals' single points, 2 runs (63 to 72 atoms): 2,286 to 22,929 s each on 32 vCPUs (AMD EPYC, Intel Xeon 6975P-C).", "basin hopping on the learned potentials PET-MAD-XS and PET-MAD-S (1.6), 2 runs (76 atoms): 1,732 to 2,223 s each on 16 vCPUs (AMD EPYC).", "random changes to structures, with no calculation, 2 runs: 10 to 12 s each on 4 vCPUs (AMD EPYC).", "relaxations with a learned potential, and not DFT, 3 runs (76 atoms): 2 to 35 s each on one shared H100.", "r²SCAN+rVV10 relaxations of a coverage's candidates in our DFT code, with other functionals' single points (76 atoms): 10,114 s on 32 vCPUs (AMD EPYC).", "a look for atoms to remove, on the learned potential PET-MAD-S (1.6): 84 s on 32 vCPUs (AMD EPYC 9755)."]}